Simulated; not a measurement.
{"formula": "VRuSb", "space_group": "F-43m", "property": "elastic stiffness", "method": {"name": "r²SCAN, from the stresses under strains of about 1% with the atoms relaxed, at 0 K", "program": "dft", "known_error": "In our tests of r²SCAN on semiconductors and insulators without moments, the bulk modulus was typically 6% from the measured one (167 crystals), and the shear modulus 4%, mostly too high (57)."}, "notes": ["The constants are the independent ones, in Voigt's notation.", "The first three moduli are a polycrystal's, as Hill's means of Reuss's and Voigt's bounds, and they give the sound speeds and the Debye temperature. The hydrostatic bulk modulus is a single crystal's, in the limit of zero pressure. The minimum conductivity is Cahill's estimate of what vibrations alone would carry in the same solid fully disordered, at high temperature, and isn't the crystal's.", "An elastically stable crystal can still have unstable vibrations.", "The values leave out spin–orbit coupling."], "caution": "The crystal's structure or ground state is in some doubt; see the notes after the results.", "values": {"bulk_modulus_GPa": 176, "shear_modulus_GPa": 54.0, "young_modulus_GPa": 147, "poisson_ratio": 0.36, "elastically_stable": true, "elastic_constants_GPa": {"C11": 256, "C12": 136, "C44": 50.3}, "density_g_per_cm3": 8.39, "hydrostatic_bulk_modulus_GPa": 176, "bulk_modulus_bounds_GPa": [176, 176], "shear_modulus_bounds_GPa": [53.8, 54.2], "universal_anisotropy_index": 0.04, "bulk_over_shear_modulus": 3.26, "young_moduli_along_x_y_z_GPa": [162, 162, 162], "linear_compressibilities_along_x_y_z_per_TPa": [1.89, 1.89, 1.89], "longitudinal_sound_speed_km_per_s": 5.44, "transverse_sound_speed_km_per_s": 2.54, "mean_sound_speed_km_per_s": 2.86, "debye_temperature_K": 324, "minimum_lattice_thermal_conductivity_W_per_m_K": 0.85}, "structure": {"cell": {"a": 6.007}, "sites": [["V", "4a", 0, 0, 0], ["Ru", "4c", 0.25, 0.25, 0.25], ["Sb", "4b", 0.5, 0.5, 0.5]], "relaxed_in": "r²SCAN", "starting_structure": "a calculated one from the Materials Project"}, "ground_state": {"method": "r²SCAN", "program": "dft", "energy_above_hull_meV_per_atom": 14, "magnetic_order": "none"}, "notes_on_the_results": {"notes": ["The remaining notes are on the crystal's structure and ground state.", "In r²SCAN, a gap as narrow as this crystal's is often half the real one, or less."]}, "run_times": {"this_property": ["r²SCAN relaxation in a fixed cell for the elastic constants, 2 runs (3 atoms, 1,024 k-points, 3 steps): 18 s each on 4 vCPUs (AMD EPYC)."]}}